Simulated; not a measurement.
{"formula": "Zr3Co8Ga", "space_group": "P3m1", "property": "relaxed structure and formation energy", "method": {"name": "r²SCAN", "program": "dft", "known_error": "On magnetic metals in our tests, it missed measured formation enthalpies by 0.08 eV per atom and volumes by 2% on average. Its competing phases and elements may have used any of our builds. Put on one zero, their energies agreed within 0.13 meV per atom in nine of ten, but about one magnetic run in fifty ended in another state."}, "notes": ["A learned potential took the relaxation's first steps, and DFT finished it. No distortion of lower symmetry was looked for, except any that an order of spins or orbitals brings, so the crystal may be unstable against one.", "The hull is built from a list of measured and predicted phases of these elements, in the same method. Most of those were relaxed by a learned potential and then loosely by DFT, which in a few left the potential's cell as it was.", "In our tests the cohesive energies of 22 transition metals missed by 0.4 eV per atom on average, and a compound carries its elements' errors in proportion.", "The states at the Fermi level are averaged over about 0.1 eV.", "A label such as Zr1 counts that element's sites, in the structure's order.", "The formation energy is relative to ω-Zr (lower in r²SCAN than its usual form), ferromagnetic fcc Co (lower in r²SCAN than its usual form) and α-Ga.", "r²SCAN puts the magnetic metals Cr, Fe and Co too low in energy beside many of their compounds, so one that has been made can seem unstable, most of all where that element is among its competing phases. In our tests, the formation energies of CoSb, Co₂P, Zr₂Co, HfCo₂, FeGe, FeSi and Cr₃Si lay about 0.1 to 0.2 eV per atom above measured ones, but those of Pt's alloys with Cr or Fe (CrPt₃, FePt, FePt₃ and Fe₃Pt) lay about as far below.", "r²SCAN can give a metal moments that are too large, or that the real one lacks, and can choose the wrong order."], "caution": "Some of these results are doubtful; see the notes after them.", "values": {"formation_energy_eV_per_atom": -0.213, "energy_above_hull_meV_per_atom": 74, "cohesive_energy_eV_per_atom": 5.02, "band_gap_eV": 0.0, "states_at_fermi_level_per_eV_per_atom": 0.75, "unenhanced_sommerfeld_coefficient_mJ_per_K2_per_mol_of_atoms": 1.78, "density_g_per_cm3": 8.33, "volume_Å3_per_atom": 13.54, "magnetic_order": "antiferromagnetic", "kind_of_order_is_decided_in_this_method": false, "net_moment_μB_per_formula_unit": 0.0, "dimensions_of_bonding": 3, "is_polar": true, "nearest_neighbours_Å": {"Co–Co": 2.38, "Zr–Co": 2.76, "Co–Ga": 2.8}, "neighbours": {"Zr1": "12 Co (3 at 2.80, 3 at 2.82 and 6 at 2.87 Å), 3 Ga at 2.91 Å and 1 Zr at 3.10 Å", "Zr2": "12 Co (3 at 2.82, 6 at 2.85 and 3 at 2.92 Å) and 4 Zr (3 at 3.03 and 1 at 3.10 Å)", "Zr3": "12 Co (6 at 2.76, 3 at 2.87 and 3 at 3.07 Å), 1 Ga at 2.92 Å and 3 Zr at 3.03 Å", "Co1": "6 Co (3 at 2.47 and 3 at 2.51 Å) and 6 Zr (3 at 2.82 and 3 at 2.87 Å) [icosahedron]", "Co2": "6 Co (3 at 2.43 and 3 at 2.46 Å), 3 Ga at 2.81 Å and 3 Zr at 2.82 Å [icosahedron]", "Co3": "6 Co at 2.38 to 2.47 Å, 1 Ga at 2.80 Å and 5 Zr (2 at 2.85, 2 at 2.87 and 1 at 3.07 Å) [icosahedron]", "Co4": "6 Co (2 at 2.38, 3 at 2.43 and 1 at 2.51 Å), 4 Zr (2 at 2.76, 1 at 2.80 and 1 at 2.92 Å) and 2 Ga at 2.87 Å [icosahedron]", "Ga": "12 Co (3 at 2.80, 3 at 2.81 and 6 at 2.87 Å) and 4 Zr (3 at 2.91 and 1 at 2.92 Å)"}, "lowest_mixture_of_other_formulas": [{"formula": "Zr6Co23", "space_group": "Fm-3m", "share_of_atoms": 0.569, "formation_energy_eV_per_atom": -0.195, "structure_is_from": "the Materials Project"}, {"formula": "Co2ZrGa", "space_group": "Fm-3m", "share_of_atoms": 0.333, "formation_energy_eV_per_atom": -0.434, "structure_is_from": "the Materials Project"}, {"formula": "ZrCo", "space_group": "Pm-3m", "share_of_atoms": 0.098, "formation_energy_eV_per_atom": -0.318, "structure_is_from": "the Materials Project"}], "energy_above_that_mixture_meV_per_atom": 74}, "structure": {"cell": {"a": 4.811, "c": 8.11}, "sites": [["Zr", "1a", 0, 0, 0], ["Zr", "1a", 0, 0, 0.3818], ["Zr", "1b", "1/3", "2/3", 0.5316], ["Co", "1c", "2/3", "1/3", 0.4426], ["Co", "1c", "2/3", "1/3", 0.9428], ["Co", "3d", 0.4983, 0.5017, 0.1925], ["Co", "3d", 0.8353, 0.1647, 0.699], ["Ga", "1b", "1/3", "2/3", 0.8922]], "relaxed_in": "r²SCAN", "before_relaxation": {"source": "a guess, made by putting other elements into a structure that a learned potential had relaxed, and scaling its cell", "space_group": "P3m1", "cell": {"a": 4.821, "c": 7.961}, "sites": [["Zr", "1a", 0, 0, 0], ["Zr", "1a", 0, 0, 0.3783], ["Zr", "1b", "1/3", "2/3", 0.5189], ["Co", "1c", "2/3", "1/3", 0.4385], ["Co", "1c", "2/3", "1/3", 0.942], ["Co", "3d", 0.4937, 0.5063, 0.19], ["Co", "3d", 0.8373, 0.1627, 0.698], ["Ga", "1b", "1/3", "2/3", 0.8836]]}}, "notes_on_the_results": {"notes": ["Another structure of this formula, one from Alexandria in space group R3m, lies 10 meV per atom below the crystal. That structure has a formation energy of −0.223 eV per atom and 13.5 Å³ per atom, and is listed with 12 atoms in its primitive cell. On its own mesh of k-points, that structure's gap is zero in r²SCAN.", "The magnetic order is undecided, since the lowest states are too close to rank with confidence."]}, "run_times": {"relaxation_and_ground_state": ["The learned potential PET-OMat, first guess at the structure, which DFT may not use (12 atoms): 10 s on 4 vCPUs (Intel Xeon).", "r²SCAN single point, 2 runs (12 atoms, spin-polarised): 32 s (75 k-points) and 1.7 min (243 k-points, light settings) on 4 vCPUs.", "r²SCAN single point, 2 runs (12 atoms, 243 k-points, spin-polarised, light settings): 54 s to 2.3 min each on 16 vCPUs.", "r²SCAN relaxation, 4 runs (spin-polarised): from 34 s (12 atoms, 288 k-points, 6 steps) to 2.1 min (12 atoms, 288 k-points, 12 steps) on 16 vCPUs (Intel Xeon), summing to 4.8 min.", "r²SCAN single point, 8 runs (12 atoms, light settings): from 17 s to 59 s (both of those: 243 k-points, spin-polarised) on 4 vCPUs, summing to 4.0 min.", "r²SCAN single point, 14 runs (spin-polarised): from 13 s (24 atoms, 144 k-points, light settings) to 68 s (12 atoms, 243 k-points, light settings) on 16 vCPUs, summing to 10 min.", "r²SCAN single point with band energies (24 atoms, 400 k-points, bands at 95 k-points, spin-polarised): 84 s on 16 vCPUs (AMD EPYC).", "Together these used 5.7 vCPU-hours."]}}